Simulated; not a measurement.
{"formula": "Cs2PaI6", "space_group": "Fm-3m", "property": "magnetic ground state among collinear orders", "method": {"name": "r²SCAN+rVV10", "program": "dft", "known_error": "On compounds of Ce, Yb and the actinides in our tests, it told rightly whether a magnet has a net moment or is an antiferromagnet in 29 of 41, and gave moments to 30 of 43 that have no magnetic order. Its competing phases and elements may have used any of our builds. Put on one zero, their energies agreed within 0.13 meV per atom in nine of ten, but about one magnetic run in fifty ended in another state."}, "notes": ["The moments are spins alone, and a site's is that within a sphere whose radius is about 0.4 of its atom's shortest bond.", "The values with spin–orbit coupling rest on a further run, with no atom moved and the spins started along c. All the others leave it out.", "Few compounds of Pa have been made, so a missing competing phase is likelier than usual.", "A partly filled 5f shell has several states in r²SCAN, and a calculation can end in one that is up to 0.1 eV per atom above the lowest, with another gap and another ranking of the magnetic orders.", "The moments on protactinium are the spins alone, without the orbital moment, which opposes the spin and is usually as large or larger. The real moments on protactinium, and their order, may be quite different, or they may vanish.", "r²SCAN puts the filled 5f levels of protactinium too high and the empty ones too low, so the real gap may be much wider than r²SCAN's, as it was by 1.5 to 2 eV in our tests of three dioxides.", "With spin–orbit coupling a gap in r²SCAN+rVV10 is usually too narrow, so it needn't be nearer the real one than the gap without."], "caution": "Some of these results are doubtful; see the notes after them.", "values": {"magnetic_order": "antiferromagnetic", "kind_of_order_is_decided_in_this_method": true, "net_moment_μB_per_formula_unit": 0.0, "site_moments_μB": {"Pa": [1.03, -1.03]}, "with_spin_orbit": {"sizes_of_spin_moments_μB": {"Pa": 0.95}}, "without_it_on_the_same_k_points": {"sizes_of_spin_moments_μB": {"Pa": 1.03}}, "list_of_orders": [{"order": "the ground state's order (spins opposed in 2/3 of the Pa–Pa pairs at 8.39 Å)", "energy_meV_per_magnetic_atom": -0.6}, {"order": "spins opposed in half of the Pa–Pa pairs at 8.39 Å", "energy_meV_per_magnetic_atom": -0.5}, {"order": "parallel spins", "energy_meV_per_magnetic_atom": 0}, {"order": "no moments", "energy_meV_per_magnetic_atom": 609}]}, "structure": {"cell": {"a": 11.871}, "sites": [["Cs", "8c", 0.25, 0.25, 0.25], ["Pa", "4a", 0, 0, 0], ["I", "24e", 0.2545, 0, 0]], "relaxed_in": "r²SCAN+rVV10", "starting_structure": "a calculated one from the Open Quantum Materials Database"}, "ground_state": {"method": "r²SCAN+rVV10", "program": "dft", "energy_above_hull_meV_per_atom": 0}, "notes_on_the_results": {"notes": ["By their coarse meshes of k-points, the list's energies can be several meV off.", "The crystal's relaxation began in space group I4/mmm with 9 atoms in the primitive cell, and ended within 0.03 Å of the higher symmetry of space group Fm-3m.", "Spins are opposed in 2/3 of the Pa–Pa pairs at 8.39 Å and in none at 11.87 Å. The spins form alternating (100) layers, 5.9 Å apart. With its spins parallel, the net moment is 1.00 μB per formula unit, which counts the spin outside the spheres too. The spins lie 8.4 Å or more apart and hardly couple, so they would be paramagnetic at all but the lowest temperatures.", "This is the lowest state found from four collinear starts. The list's distances and energies, per Pa, are from rougher runs with fewer k-points, on the structure relaxed from parallel spins. With the two compared states relaxed and with the full k-points, this state lies 0.6 meV per Pa below parallel spins. In the list, the state at +609 is a metal.", "The ground state's band edges weren't searched for again with spin–orbit coupling, so its gap with that may be too wide."]}}